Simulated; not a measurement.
{"material": "amorphous Ge₅₀Sn₁₅S₃₅", "nominal_atomic_percent": {"Ge": 50.0, "S": 35.0, "Sn": 15.0}, "how_its_cells_were_made": "A learned potential (a NEP) cooled 6 melts of about 100 atoms (starting temperature 1200 K) at 0.7 K/ps, under 0.3 GPa, and another, PET-MAD, annealed them. VASP, in r²SCAN+rVV10 without spin, then relaxed each glass's atoms and volume at 0 K. The melts were cooled under a load, which was chosen to bring six trial glasses near their measured densities. So fast a quench leaves more disorder than a real glass has, and the composition may really crystallise or unmix.", "cell": "Number 4 of 6. One cell's values scatter about the glass's.", "atoms_in_the_cell": {"Ge": 50, "S": 35, "Sn": 15}, "structure": {"method": "A learned potential's quench, last relaxed in r²SCAN+rVV10 by our DFT code.", "cubic_cell_side_angstrom": 13.381, "positions_angstrom": {"Ge": [[4.28, 7.18, 9.94], [0.88, 3.64, 12.04], [2.41, 11.65, 12.83], [4.91, 9.78, 9.69], [10.96, 8.58, 3.52], [12.41, 7.78, 7.31], [9.1, 8.91, 9.02], [7.21, 10.49, 5.12], [0.02, 6.94, 9.48], [2.02, 3.34, 6.11], [6.78, 2.62, 3.94], [3.24, 0.57, 3.76], [8.0, 11.1, 11.72], [11.88, 7.83, 11.21], [12.72, 7.47, 4.88], [5.66, 6.78, 12.04], [9.13, 5.94, 5.42], [3.35, 4.81, 9.57], [3.81, 6.29, 2.62], [9.61, 9.73, 5.24], [4.39, 11.68, 11.32], [5.02, 9.37, 1.39], [7.27, 10.41, 9.48], [1.97, 12.16, 8.78], [5.11, 5.5, 6.68], [12.39, 10.23, 11.45], [9.23, 6.97, 3.12], [9.45, 7.41, 10.99], [0.37, 0.66, 9.27], [2.45, 4.25, 3.63], [1.92, 7.6, 12.66], [6.89, 7.78, 2.54], [12.09, 8.96, 1.4], [12.63, 13.34, 0.16], [12.95, 7.14, 13.26], [11.04, 4.32, 5.68], [3.71, 6.18, 0.14], [0.86, 9.61, 2.27], [8.17, 7.47, 13.24], [9.92, 7.91, 6.93], [7.15, 4.45, 5.66], [0.9, 4.63, 9.76], [13.2, 1.41, 11.57], [2.67, 9.51, 0.61], [1.99, 8.26, 10.26], [1.33, 10.68, 10.76], [4.38, 2.67, 3.14], [11.24, 11.0, 0.18], [0.27, 2.96, 8.04], [3.18, 3.86, 12.98]], "S": [[3.28, 6.62, 6.18], [11.7, 13.2, 8.48], [11.1, 1.57, 0.81], [8.18, 2.88, 2.2], [7.78, 10.98, 2.85], [4.79, 10.54, 7.47], [6.17, 6.7, 8.28], [11.36, 2.41, 10.67], [7.47, 0.68, 4.92], [6.33, 12.47, 12.45], [2.1, 1.05, 5.67], [10.87, 2.33, 4.66], [4.11, 3.67, 7.7], [1.23, 7.88, 3.73], [9.54, 5.41, 9.91], [3.78, 13.36, 9.81], [6.03, 5.6, 2.72], [11.48, 3.76, 7.79], [12.92, 10.0, 7.65], [0.64, 11.55, 3.37], [10.34, 11.88, 5.63], [7.6, 12.41, 8.5], [4.59, 2.42, 0.83], [9.7, 6.0, 1.17], [4.28, 3.35, 11.07], [4.39, 12.14, 4.47], [5.76, 9.07, 12.6], [12.9, 5.2, 4.72], [9.73, 12.61, 11.52], [6.48, 8.19, 4.83], [12.68, 4.82, 13.26], [7.88, 2.27, 11.95], [9.08, 9.83, 13.26], [7.63, 3.24, 7.51], [1.09, 2.91, 2.26]], "Sn": [[9.11, 1.1, 9.91], [2.68, 10.78, 5.94], [12.89, 12.26, 6.13], [6.74, 4.17, 0.47], [8.66, 0.63, 0.38], [1.5, 0.01, 1.69], [5.57, 12.03, 1.92], [7.04, 4.68, 9.82], [3.91, 8.4, 4.47], [9.36, 13.02, 3.37], [11.11, 10.83, 9.29], [11.95, 3.66, 2.34], [9.38, 1.4, 6.73], [5.28, 13.12, 7.53], [10.08, 3.95, 12.23]]}}, "density": {"method": "The volume that VASP's r²SCAN+rVV10 gave after the learned potential's quench.", "known_error": "It was about 4% under the measured density in 32 chalcogenide glasses and films.", "g_per_cm3": 4.53}, "thermal_conductivity": {"method": "Calculated by the harmonic theory of Allen and Feldman, in r²SCAN+rVV10 without spin, by our plane-wave PAW DFT code. That relaxed the cell's atoms again at its volume, to 0.003 eV/Å, and found its force constants by perturbation theory, at 300 eV and Γ. They were interpolated to 4×4×4 wavevectors. The long-ranged forces of the Born charges are left out in this cell, where the filled and empty levels at that k-point, which may be a defect's, lie within 0.5 eV, and the levels there are smeared by 0.05 eV. A mode's diffusivity sums its couplings to the others by the heat flux, and we gave that sum's delta function a Gaussian's standard deviation of 0.53 meV, which is four spacings of the lower half of the modes. The modes have Bose–Einstein statistics, and the structure is frozen at every temperature. Anharmonicity, the long free paths of sound waves, any electrons' heat and a film's interfaces are left out.", "known_error": "It usually reads low, and it failed its check on changes. For about 35 chalcogenide glasses and films at room temperature, it gave a median of about 0.75 of the measured value, and 0.6 to 1.15 for eight in ten. Most bulk selenides read about 0.7, as did Ge₂Sb₂Te₅, the best-measured film, while one laboratory's films and two Te-rich glasses mostly read high. It followed the changes among bulk Ge–Ga–Se glasses, but among like tellurides it did worse than assuming none. Other temperatures are unchecked, and many such glasses soften or crystallise below 600 K.", "at_300_k_w_per_m_k": 0.28, "along_x_y_and_z_at_300_k_w_per_m_k": [0.281, 0.247, 0.312], "by_temperature_w_per_m_k": {"100 K": 0.233, "150 K": 0.259, "200 K": 0.271, "250 K": 0.277, "300 K": 0.28, "400 K": 0.284, "500 K": 0.285, "600 K": 0.286}}, "run_times": ["r²SCAN+rVV10 relaxation, perturbation theory and Allen–Feldman sums in our DFT code (100 atoms): 653 s on 16 vCPUs (AMD EPYC)."]}